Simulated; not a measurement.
{"formula": "CaPdSi3", "space_group": "I4mm", "property": "plasma frequency and Fermi velocity", "method": {"name": "r²SCAN", "program": "The DFT code and BoltzTraP2 26.3.1", "known_error": "In our tests on 28 metals, its plasma frequencies missed the measured ones by 13% in the median and were mostly too high, most of all in the magnets Fe and FeSn, at 1.7 and 2.6 times the measured."}, "notes": ["BoltzTraP2 interpolated the bands from 210 irreducible k-points. The sums over the Fermi surface are at 300 K, without spin–orbit coupling. The plasma frequency is Drude's, unscreened. All electrons are taken to have one mean free path λ, which isn't calculated. Correlations that make electrons heavier are left out."], "structure": {"cell": {"a": 4.197, "c": 9.989}, "sites": [["Ca", "2a", 0, 0, 0], ["Pd", "2a", 0, 0, 0.3622], ["Si", "2a", 0, 0, 0.6029], ["Si", "4b", 0, 0.5, 0.2419]], "relaxed_in": "r²SCAN", "starting_structure": "a calculated one from the Alexandria database"}, "values": {"plasma_frequency_eV": 5.07, "rms_fermi_velocity_1e5_m_per_s": 7.76, "resistivity_times_mean_free_path_1e-16_ohm_m2": 15.7, "lowest_plasma_frequency_eV": 4.1, "highest_plasma_frequency_eV": 5.49, "resistivity_times_mean_free_path_along_best_axis_1e-16_ohm_m2": 14.0, "resistivity_times_mean_free_path_along_worst_axis_1e-16_ohm_m2": 20.6}, "ground_state": {"method": "r²SCAN", "program": "dft", "energy_above_hull_meV_per_atom": 45, "magnetic_order": "none"}, "notes_on_the_results": {"notes": ["The plasma frequency is 5.49 eV in the ab plane and 4.10 along c, with a root mean square of 5.07. On their own k-mesh, these sums have 0.29 states per eV and atom at the Fermi level.", "The resistivity times λ is 14.0 × 10⁻¹⁶ Ω m² in the ab plane and 20.6 along c, with a harmonic mean of 15.7."]}, "run_times": {"this_property": ["r²SCAN single point with band energies, 3 runs (5 atoms, 512 k-points): from 12 s (bands at 89 k-points) to 24 s (bands at 320 k-points) on 4 vCPUs (AMD EPYC), summing to 49 s.", "BoltzTraP2, band interpolation and Boltzmann transport, 2 runs (5 atoms, 4 bands): 8 s (89 irreducible k-points) and 10 s (210 irreducible k-points) on 4 vCPUs (AMD EPYC).", "Together these used 4.5 vCPU-minutes."]}}